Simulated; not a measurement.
{"formula": "Ta3O7F", "space_group": "Cmmm", "property": "refractive index and optical absorption", "method": {"name": "r²SCAN by independent particles, moved to HSE06's gap, without excitons, local fields, phonons or spin–orbit coupling", "program": "dft", "known_error": "In our tests on 54 crystals with direct gaps over 1.2 eV, it missed the refractive index measured below the gap by 3% on average, while Abbe numbers were about a quarter too high, and absorption near the edge was often only half the measured."}, "notes": ["The onsets share the error of HSE06's gap. In our tests on 25 oxides of early transition metals to which it gave 2 to 4 eV, HSE06 missed the measured gap, mostly an edge of absorption, by 0.4 eV on average, and was usually too wide.", "Coordinates of k are in the reciprocal axes of the conventional cell.", "The remaining notes are on the crystal's structure and ground state.", "The gap in r²SCAN is typically 20 to 30% too narrow, by our tests."], "caution": "The crystal's structure or ground state is in some doubt; see the notes after the results.", "structure": {"cell": {"a": 6.625, "b": 10.353, "c": 3.901}, "sites": [["Ta", "2a", 0, 0, 0], ["Ta", "4i", 0, 0.3162, 0], ["O", "2b", 0.5, 0, 0], ["O", "4j", 0, 0.2998, 0.5], ["O", "8p", 0.1898, 0.1415, 0], ["F", "2d", 0, 0, 0.5]], "relaxed_in": "r²SCAN", "starting_structure": "a calculated one from the Alexandria database"}, "values": {"refractive_index_at_long_wavelengths": 2.17, "electronic_permittivity": 4.71, "refractive_index_at_589_nm": 2.24, "refractive_index_at_589_nm_by_polarisation": {"along a": 2.13, "along b": 2.31, "along c": 2.27}, "birefringence_at_long_wavelengths": 0.162, "birefringence_at_589_nm": 0.175, "abbe_number": 23, "onset_of_direct_absorption_at_1_per_μm_eV": 4.21, "onset_above_band_gap_eV": 0.71, "onset_of_direct_absorption_at_10_per_μm_eV": 4.57, "direct_absorption_at_589_nm_per_μm": 0, "efficiency_of_an_ideal_solar_cell_0.5_μm_thick_by_direct_absorption_percent": 0.1}, "ground_state": {"method": "r²SCAN", "program": "dft", "energy_above_hull_meV_per_atom": 62, "magnetic_order": "none"}, "notes_on_the_results": {"notes": ["Every transition is moved up by 0.99 eV, which makes the least direct gap 3.52 eV, as in HSE06. That is also its band gap, to within 0.02 eV.", "The transition across r²SCAN's least direct gap, at the zone-boundary point k = (0, 1, 0), is weak: its Kane energy 2|p|²/m is 0.05 eV, as a mean over polarisations (0.00 along a, 0.00 along b and 0.14 along c). The first transition at that point whose mean Kane energy is 1 eV or more lies 1.10 eV higher.", "Direct absorption that is under 1 per μm, but can still matter in a thick piece, begins at the least direct gap of 3.52 eV.", "Some polarisation reaches 1 per μm at 4.13 eV, and at 4.55 eV all of them do, a spread of 0.43 eV. By axis, it is first reached at 4.44 eV along a, 4.55 eV along b and 4.13 eV along c.", "Up to 11 eV, the mean ε₂, smoothed, has peaks of 6.6 at 6.0 eV and 4.5 at 10.1 eV.", "The remaining notes are on the crystal's structure and ground state.", "The crystal lies 62 meV per atom above another structure of this formula, one from the Materials Project in space group Cmmm too but with its atoms arranged differently."]}, "run_times": {"this_property": ["HSE06 single point with band energies (11 atoms, 90 k-points, bands at 5 k-points): 20 s on 16 vCPUs (AMD EPYC).", "r²SCAN single point with independent-particle optics, 2 runs (11 atoms, 120 k-points): 12 s (1 k-point for the optics, 33 empty bands) and 2.4 min (46 empty bands) on 4 vCPUs (AMD EPYC).", "Together these used 16 vCPU-minutes."]}}